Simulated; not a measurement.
{"material": "amorphous SiO₂/largely crystalline HfO₂ with an oxide layer of 50% Ga and 50% Yb", "family": "dipole layers between amorphous silica and largely crystalline hafnia", "design": {"dopant": "Ga", "codopant": "Yb", "share": 50}, "added_cations_1e14_per_cm2": {"Ga": 3.63, "Yb": 3.63}, "method": "Learned potentials made this structure. NEP89 quenched the two films, and PET-MAD relaxed them, and then, with every mass set to 25 u, melted the middle of the stack at 5000 K, held it at 3200 K for 4.5 ps, cooled it to 1400 K in 9 ps and then to 100 K, and relaxed it. r²SCAN in VASP at 420 eV (PAW, Γ point, dipole correction) then relaxed it for up to 12 steps, towards 0.12 eV/Å. Atoms tagged 0 stayed where the potentials put them, and those tagged 2 moved as one body. A threshold shift is the vacuum step of a blank, which is the same stack with a layer of HfO₂, less this stack's. The learned potential is poor for open 4f shells, so it melted Lu in place of Yb, and only the DFT relaxation tells the two apart. There Yb is trivalent, with its 4f electrons held in the core, so their levels are left out of the gap. Our DFT code has no PAW file of Eu, Gd or Yb with 4f in the core, so VASP calculated these cells. The undoped ones are our DFT code's.", "check_against_measurements": "This method missed its check: for six elements, differences between mean shifts were 0.32 V off, where 0.25 was allowed and predicting no change gives 0.44. That supports a large change's direction, and not its size. The other quantities are unchecked. No measured shift was compared for Ga. No measured shift was compared for Yb.", "limits": "There is no silicon channel, gate metal or fixed charge, and the layer was put at the interface by hand. The potentials have no explicit long-range electrostatics. PET-MAD's energies favour large dipoles more than r²SCAN's do, so it probably exaggerates differences between layers. The slab's free faces can set its gap. The melt's height is fixed by an assumed volume for each oxide, which the added thickness mostly repeats.", "note": "This is one small glass. Its step scatters from glass to glass by 0.6 to 1.2 V, depending on the layer, so only the mean of many is a prediction. A state's shares are of its weight inside VASP's PAW spheres, and another division would give other shares.", "zero_of_the_shifts": "The blank only adds HfO₂ to HfO₂, which should shift nothing, yet its vacuum step lies 0.26 ± 0.05 V from that of the stack with no layer, for an unknown cause. So the zero of these shifts is unsure by about that much, and those from the blank were mostly more negative than the measured ones.", "threshold_shift_of_all_cells_V": {"mean": 0.029, "standard_error": 0.077, "cells": 128, "mean_from_the_stack_with_no_layer": 0.294}, "r2SCAN": {"vacuum_step_hafnia_less_silica_eV": -2.531, "slab_gap_eV": 3.608, "highest_filled_state_shares": {"O": 0.97, "Si": 0.0, "Hf": 0.0, "Yb": 0.02, "Ga": 0.0}, "lowest_empty_state_shares": {"O": 0.14, "Si": 0.0, "Hf": 0.86, "Yb": 0.0, "Ga": 0.0}, "threshold_shift_V": 0.625, "largest_force_left_eV_per_angstrom": 0.187, "dopants": {"Ga": {"effective_coordination_number": 4.26, "oxygen_bond_angstrom": 1.878, "share_of_its_oxygens_on_Si": 0.2, "share_of_its_oxygens_on_Hf": 0.8}, "Yb": {"effective_coordination_number": 5.33, "oxygen_bond_angstrom": 2.197, "share_of_its_oxygens_on_Si": 0.35, "share_of_its_oxygens_on_Hf": 0.71}}, "Si_O_Si_bridges": 44, "oxygens_on_one_Si": 8, "O_O_bonds": 0}, "structure_from_the_learned_potentials": {"cell_angstrom": [10.5, 10.5, 29.0], "elements": "O O O O O Si O Si O O O O Si O Si O Si O Si O O O O Si O Si Si Si O Si O O O Si O Si Si O Si Si O O Si O O Si O Si O O O O O O O Si Si O O O O Si O O O O O O Si O O Si O Hf O O O O Hf Hf O O Hf O O Hf O O Hf O Hf O O O O O Hf O Hf O O O O O O O Hf O O O Hf Hf Hf O O Hf O Hf Hf O O O Hf Hf Hf O O O O O O Hf Hf Hf O O Hf O O O O O O Hf Yb O O Ga Yb Yb O O O O Ga O O O O Ga O O Ga Yb", "tags": "00010111010101100110000000010110111000000010110111001100010111111011110112222121121122112121222212112222122121122112121222111122211211121111121211111111111111111111", "positions_angstrom": [[1.98, 3.914, 8.14], [7.871, 2.614, 8.258], [5.545, 5.747, 6.762], [5.146, 7.931, 10.587], [4.013, 0.08, 6.182], [2.042, 2.246, 11.507], [4.202, 5.456, 10.544], [0.584, 4.78, 11.859], [9.98, 6.447, 5.38], [7.598, 3.142, 12.781], [4.756, 4.007, 8.53], [6.661, 0.827, 11.773], [0.583, 4.335, 8.87], [7.165, 9.548, 9.998], [2.482, 8.974, 12.198], [0.914, 9.46, 9.12], [7.845, 2.907, 6.643], [0.808, 3.191, 11.967], [2.024, 0.008, 9.724], [8.814, 4.104, 6.122], [8.344, 1.584, 5.808], [6.611, 7.559, 8.439], [1.002, 4.284, 5.726], [5.262, 9.753, 6.798], [1.362, 9.98, 6.606], [8.335, 0.04, 6.33], [10.143, 5.045, 6.221], [10.078, 9.788, 13.125], [5.351, 8.254, 6.175], [6.217, 6.128, 13.449], [10.364, 0.827, 13.49], [2.798, 0.661, 8.434], [9.559, 5.047, 12.371], [7.881, 0.046, 11.046], [2.767, 1.692, 12.803], [9.176, 7.733, 6.019], [5.084, 4.227, 6.96], [10.095, 8.07, 7.315], [2.203, 3.553, 6.552], [0.196, 9.522, 7.671], [6.27, 3.27, 6.392], [4.989, 9.603, 8.385], [6.216, 2.29, 12.251], [9.394, 0.018, 7.585], [8.736, 1.217, 10.318], [4.393, 3.909, 10.128], [2.123, 1.965, 6.247], [4.222, 6.834, 11.37], [8.831, 9.736, 12.061], [5.554, 3.176, 11.059], [6.756, 10.362, 6.669], [8.835, 9.25, 5.401], [2.772, 7.469, 11.622], [3.28, 9.261, 13.582], [10.26, 2.956, 9.042], [2.582, 0.539, 6.834], [6.294, 7.138, 6.892], [2.954, 9.838, 10.864], [7.734, 7.048, 6.211], [4.755, 6.511, 12.877], [8.261, 3.897, 10.42], [8.136, 4.464, 11.916], [7.073, 5.647, 12.138], [1.55, 5.453, 12.965], [1.299, 1.188, 10.534], [10.331, 5.324, 7.823], [3.064, 3.09, 10.528], [0.769, 5.143, 10.275], [8.784, 2.622, 9.559], [5.505, 2.091, 13.67], [3.7, 4.014, 6.144], [5.936, 8.685, 9.399], [3.494, 2.029, 18.096], [1.727, 7.467, 22.092], [5.224, 0.784, 23.62], [10.476, 1.097, 21.793], [5.223, 3.591, 23.558], [2.892, 4.936, 18.106], [8.727, 2.217, 22.087], [8.551, 0.976, 17.943], [7.382, 7.397, 17.988], [1.724, 0.784, 23.615], [3.598, 3.535, 19.444], [5.256, 7.78, 20.01], [5.228, 8.844, 23.566], [5.227, 7.468, 22.096], [5.233, 2.5, 20.064], [1.298, 5.457, 16.092], [3.477, 10.133, 23.191], [1.935, 10.275, 19.286], [10.478, 10.135, 23.189], [1.681, 7.658, 19.834], [3.476, 1.098, 21.8], [8.727, 6.032, 23.617], [5.222, 6.03, 23.619], [6.98, 8.876, 21.614], [5.294, 0.929, 17.544], [10.476, 6.35, 21.798], [1.512, 1.384, 17.991], [5.326, 4.454, 18.458], [1.725, 6.031, 23.613], [3.476, 6.351, 21.797], [1.723, 3.591, 23.552], [6.976, 6.352, 21.804], [4.375, 10.416, 16.105], [3.47, 3.621, 21.602], [10.474, 4.88, 23.182], [3.376, 7.963, 17.781], [10.476, 8.871, 21.611], [1.691, 7.94, 15.929], [10.215, 3.803, 19.563], [3.472, 4.881, 23.184], [5.225, 2.216, 22.09], [8.425, 4.948, 19.448], [0.062, 5.455, 18.368], [6.978, 10.134, 23.196], [5.057, 10.184, 19.148], [1.725, 2.216, 22.084], [6.92, 8.895, 19.317], [1.729, 8.842, 23.561], [8.725, 3.592, 23.556], [10.471, 3.622, 21.599], [9.948, 4.556, 16.447], [1.765, 6.753, 17.696], [0.012, 9.198, 19.438], [8.766, 2.401, 19.868], [6.974, 3.625, 21.604], [6.976, 1.102, 21.806], [8.728, 8.843, 23.569], [8.772, 1.575, 15.937], [0.072, 3.498, 14.857], [6.974, 4.882, 23.188], [6.883, 3.613, 19.427], [3.538, 8.885, 19.506], [5.246, 2.64, 16.204], [8.731, 0.785, 23.617], [4.297, 4.536, 16.543], [1.629, 2.762, 19.816], [7.952, 4.365, 16.532], [4.688, 6.382, 16.09], [6.94, 2.202, 18.042], [3.485, 8.874, 21.61], [8.878, 7.736, 20.041], [8.727, 7.47, 22.097], [3.74, 8.387, 15.475], [10.386, 7.929, 17.823], [8.619, 10.127, 19.555], [8.972, 6.602, 18.62], [7.064, 6.394, 16.093], [7.075, 2.938, 15.101], [9.675, 9.004, 14.494], [1.596, 1.309, 15.988], [0.874, 9.107, 12.414], [10.417, 0.143, 17.907], [10.377, 7.922, 15.699], [9.295, 6.447, 15.932], [10.437, 2.857, 17.783], [6.23, 4.877, 14.548], [3.154, 3.706, 15.093], [1.658, 4.534, 14.498], [6.774, 7.37, 14.294], [7.026, 10.194, 17.561], [10.459, 1.606, 15.081], [3.628, 1.555, 14.657]]}, "structure_after_r2SCAN": {"cell_angstrom": [10.5, 10.5, 29.0], "elements": "O O O O O Si O Si O O O O Si O Si O Si O Si O O O O Si O Si Si Si O Si O O O Si O Si Si O Si Si O O Si O O Si O Si O O O O O O O Si Si O O O O Si O O O O O O Si O O Si O Hf O O O O Hf Hf O O Hf O O Hf O O Hf O Hf O O O O O Hf O Hf O O O O O O O Hf O O O Hf Hf Hf O O Hf O Hf Hf O O O Hf Hf Hf O O O O O O Hf Hf Hf O O Hf O O O O O O Hf Yb O O Ga Yb Yb O O O O Ga O O O O Ga O O Ga Yb", "tags": "00010111010101100110000000010110111000000010110111001100010111111011110112222121121122112121222212112222122121122112121222111122211211121111121211111111111111111111", "positions_angstrom": [[1.98, 3.914, 8.14], [7.871, 2.614, 8.258], [5.545, 5.747, 6.762], [5.126, 7.956, 10.565], [4.013, 0.08, 6.182], [1.978, 2.324, 11.479], [4.126, 5.499, 10.537], [0.528, 4.883, 11.794], [9.98, 6.447, 5.38], [7.581, 3.204, 12.758], [4.756, 4.007, 8.53], [6.643, 0.879, 11.741], [0.583, 4.335, 8.87], [7.154, 9.56, 9.996], [2.484, 9.084, 12.162], [0.914, 9.46, 9.12], [7.845, 2.907, 6.643], [0.751, 3.294, 11.922], [1.995, 0.052, 9.712], [8.814, 4.104, 6.122], [8.344, 1.584, 5.808], [6.611, 7.559, 8.439], [1.002, 4.284, 5.726], [5.262, 9.753, 6.798], [1.362, 9.98, 6.606], [8.335, 0.04, 6.33], [10.143, 5.045, 6.221], [10.07, 9.953, 13.07], [5.351, 8.254, 6.175], [6.148, 6.197, 13.373], [10.32, 1.016, 13.368], [2.798, 0.661, 8.434], [9.498, 5.161, 12.311], [7.857, 0.075, 11.022], [2.692, 1.827, 12.807], [9.176, 7.733, 6.019], [5.084, 4.227, 6.96], [10.095, 8.07, 7.315], [2.203, 3.553, 6.552], [0.196, 9.522, 7.671], [6.27, 3.27, 6.392], [4.989, 9.603, 8.385], [6.195, 2.342, 12.198], [9.394, 0.018, 7.585], [8.734, 1.232, 10.312], [4.35, 3.955, 10.108], [2.123, 1.965, 6.247], [4.155, 6.901, 11.325], [8.812, 9.788, 12.046], [5.519, 3.229, 11.032], [6.756, 10.362, 6.669], [8.835, 9.25, 5.401], [2.724, 7.577, 11.57], [3.325, 9.4, 13.502], [10.26, 2.956, 9.042], [2.582, 0.539, 6.834], [6.294, 7.138, 6.892], [2.967, 9.939, 10.844], [7.734, 7.048, 6.211], [4.697, 6.626, 12.842], [8.251, 3.909, 10.391], [8.101, 4.514, 11.858], [6.95, 5.608, 12.081], [1.509, 5.632, 12.822], [1.255, 1.228, 10.528], [10.331, 5.324, 7.823], [3.02, 3.135, 10.505], [0.741, 5.214, 10.224], [8.786, 2.628, 9.545], [5.497, 2.19, 13.625], [3.7, 4.014, 6.144], [5.936, 8.693, 9.386], [3.523, 2.395, 17.95], [1.779, 7.916, 21.872], [5.276, 1.232, 23.4], [10.528, 1.546, 21.573], [5.275, 4.04, 23.338], [3.002, 5.321, 17.842], [8.779, 2.665, 21.867], [8.587, 1.356, 17.821], [7.361, 7.864, 17.795], [1.776, 1.233, 23.395], [3.655, 3.958, 19.19], [5.299, 8.182, 19.825], [5.28, 9.293, 23.346], [5.279, 7.917, 21.876], [5.289, 2.952, 19.844], [1.23, 5.821, 15.918], [3.529, 10.581, 22.971], [1.996, 10.68, 19.114], [10.53, 10.583, 22.969], [1.762, 8.085, 19.693], [3.528, 1.547, 21.58], [8.779, 6.48, 23.397], [5.274, 6.479, 23.399], [7.032, 9.325, 21.394], [5.332, 1.307, 17.432], [10.528, 6.799, 21.578], [1.558, 1.775, 17.856], [5.432, 4.814, 18.135], [1.777, 6.479, 23.393], [3.528, 6.8, 21.577], [1.775, 4.04, 23.332], [7.028, 6.8, 21.584], [4.388, 10.751, 16.053], [3.522, 4.069, 21.382], [10.526, 5.329, 22.962], [3.446, 8.324, 17.651], [10.528, 9.32, 21.391], [1.775, 8.24, 15.816], [10.28, 4.238, 19.375], [3.524, 5.33, 22.964], [5.277, 2.665, 21.87], [8.48, 5.323, 18.948], [0.261, 5.866, 18.317], [7.03, 10.583, 22.976], [5.103, 10.596, 19.043], [1.777, 2.664, 21.864], [6.951, 9.297, 19.13], [1.781, 9.291, 23.341], [8.777, 4.041, 23.336], [10.523, 4.071, 21.379], [9.973, 4.853, 16.344], [1.88, 7.064, 17.55], [0.072, 9.614, 19.282], [8.79, 2.854, 19.704], [7.026, 4.074, 21.384], [7.028, 1.55, 21.586], [8.78, 9.292, 23.349], [8.819, 1.833, 15.814], [0.087, 3.775, 14.775], [7.026, 5.33, 22.968], [6.944, 4.017, 19.191], [3.583, 9.3, 19.324], [5.252, 2.892, 16.06], [8.783, 1.234, 23.397], [4.477, 4.865, 16.197], [1.682, 3.196, 19.618], [8.016, 4.668, 16.128], [4.76, 6.793, 15.936], [7.018, 2.611, 17.82], [3.537, 9.323, 21.39], [8.932, 8.105, 19.817], [8.779, 7.919, 21.877], [3.804, 8.724, 15.417], [10.518, 8.377, 17.686], [8.657, 10.514, 19.394], [9.058, 7.071, 18.275], [7.076, 6.674, 16.001], [7.111, 3.094, 14.993], [9.657, 9.245, 14.48], [1.612, 1.625, 15.869], [0.884, 9.248, 12.428], [10.458, 0.576, 17.82], [10.447, 8.255, 15.698], [9.287, 6.828, 16.176], [10.457, 3.247, 17.625], [5.974, 5.01, 14.557], [3.161, 4.012, 14.971], [1.654, 4.822, 14.397], [6.933, 7.387, 14.102], [7.048, 10.608, 17.429], [10.486, 1.88, 14.915], [3.617, 1.839, 14.615]]}, "run_times": ["melt and quench of 2 cells with the learned potential PET-MAD, 64 runs (164 atoms): 2,583 to 5,877 s each on 4 vCPUs (AMD EPYC, Intel Xeon).", "r²SCAN relaxation in VASP, 128 runs (164 atoms): 961 to 6,635 s each on 16 vCPUs (AMD EPYC, Intel Xeon).", "HSE06 single point in VASP, 4 runs (164 atoms): 1,147 to 1,885 s each on 16 vCPUs (AMD EPYC, Intel Xeon)."]}